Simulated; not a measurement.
{"fragment": "NO", "formula": "NO", "covered_by": "(Cp)*, 4 in the cell, or 2.3 a nm²", "abbreviations": {"Cp": "cyclopentadienyl, C5H5"}, "face": "Mo(110)", "about": "Part of a network of reactions for the thermal atomic layer deposition of Mo on itself. The slab was cut from the crystal at rev-vdW-DF2's lattice (a = 3.149 Å), and is 6.7 Å thick, with its lowest 50% of atoms held. In rev-vdW-DF2's tests of this slab with Cl, CO and an adatom, a finer k-mesh than the energies' moved an energy of adsorption by up to 0.03 eV (1.5%), a wider cell (where the site was the same) by 0.02 eV (0.8%), and more held layers by 0.02 eV (0.9%), where the percentages are of those energies' mean size. ", "method": "Plane-wave PAW DFT in our DFT code. rev-vdW-DF2 made the structures and vibrations, from starts that learned potentials proposed, and r²SCAN+rVV10, optB88-vdW and RPBE are single points on those structures. optB88-vdW is close kin to rev-vdW-DF2, so their agreement shows little. RPBE has no dispersion, so it binds large fragments too weakly, to the slab and to each other. A star marks what is adsorbed. Energies are electronic, with no zero-point energy unless they say so. PET-MAD ran with D3 dispersion. The slab is Mo100, with its lowest 50 atoms held, in a cell of 1.75 nm² by 22.5 Å, with a dipole correction. Its k-mesh is 2×2 shifted for structures and 3×3 for energies, which are extrapolated from a Gaussian smearing of 0.2 eV. Each energy had a search for lower electronic states. rev-vdW-DF2's also tested for a magnet, and the other methods have spin only where it found one. In a bond or a structure the slab's atoms are marked (s) and the layer's (l), and z is from the slab's highest atom under the layer alone. Atoms count as bonded within 1.22 times the sum of their covalent radii plus 0.1 Å, and hollows of different stacking aren't told apart. Wavenumbers are with the slab held still, so by the reduced mass the stretch of a bond to one of its atoms is too low, by up to about half where that atom is much the lighter. The layer is held still too, so the stretch of a heavy atom's bond to one of its light atoms can be several times too low. The layer's copies are spectators, and whatever the equation names is added to them. Every structure has that same count, which stay whole on the slab but are arranged anew, and its energy is taken against the layer alone, as its own search arranged it, which needn't be the lowest way. What is added can squeeze the spectators into the rest of a small cell, which can cost more than on a wide face at this coverage. Only a metal atom that is added, bare or in a complex, may bond to spectators, and not if one of its ligands is their like. Any other bond to one counts as another species, and so as another step. Whether such a layer would form, or last at a process's temperature, isn't tested here.", "the_layer_alone_in_rev-vdW-DF2": {"copies_by_their_bonds": {"C to 1 Mo; C to 2 Mo (×4)": 4}}, "known_errors": ["Against 9 binding energies of H, O and small molecules on Ru, Rh and Ir, derived from measurements, the mean absolute error was 0.33 eV (29% of the mean size) in rev-vdW-DF2, 0.49 (43%) in r²SCAN+rVV10, 0.33 (29%) in optB88-vdW and 0.29 (25%) in RPBE. In rev-vdW-DF2, all of them were too strong. RPBE's error is mostly that of NH₃ and two alkanes, which it binds too weakly or not at all. In rev-vdW-DF2, 7 differences between them of over 0.2 eV (0.61 on average) were 25% off, and 100% had the right sign. So rev-vdW-DF2 missed our pass mark (0.2 eV and 25%, with differences under 50% off and 85% right in sign). Trends between faces are barely tested. No measured case had a halogen, a precursor or a large ligand, or was on Mo or a compound.", "That check is of clean faces. Among spectators only two values were checked, water's binding among O on Ru and CO's barrier to burning among O on Rh (with 0.44 of a layer, against the measured 0.5), and the mean absolute error was 0.18 eV (20% of the mean size) in rev-vdW-DF2, 0.33 (37%) in r²SCAN+rVV10, 0.18 (21%) in optB88-vdW and 0.27 (30%) in RPBE. These are too few for a pass.", "A lower arrangement may exist. A fragment that is no step's reactant has seldom had such a start.", "Of 161 random states and tops on covered faces, a search twice as long from another seed found one lower by over 0.1 eV for 29 (18%), by 1.12 eV at most, and only a higher one for 25. It found one for 1 of the 2 that had none.", "In 14 random cases with no spin in the narrower cells, VASP's r²SCAN+rVV10 gave the saddles' heights over their two ends within 0.008 eV of this program's on average (1.0% of their mean size), and 0.04 eV at worst."], "search": "The learned potential PET-MAD relaxed 73 starts, and then 32 changes to the lowest. Some were set aside, as it broke up (2 starts); it bonded to a spectator (1 start). Another learned potential relaxed the lowest again. DFT relaxed 4 of the proposed structures.", "reaction": "NO(g) → NO*", "its_energy_eV": {"covered": {"rev-vdW-DF2": -3.96, "r²SCAN+rVV10": -4.13, "optB88-vdW": -3.95, "RPBE": -2.88, "range": "1.25 eV, 34% of their mean size (0.18 eV without RPBE)", "signs": "agree"}, "clean": {"rev-vdW-DF2": -3.82, "r²SCAN+rVV10": -3.96, "optB88-vdW": -3.8, "RPBE": -2.97}}, "rise_from_the_clean_face_eV": {"rev-vdW-DF2": -0.14, "r²SCAN+rVV10": -0.17, "optB88-vdW": -0.15, "RPBE": 0.09, "range": "0.26 eV, 189% of their mean size (0.03 eV without RPBE)", "signs": "differ, but only by RPBE's"}, "in_rev-vdW-DF2": {"bonded": "N to 3 Mo; O to 2 Mo", "bonded_on_the_clean_face": "N to 3 Mo; O to 2 Mo", "bonds_to_the_slab_Å": {"N1–Mo(s)": [2.0, 2.12, 2.22], "O2–Mo(s)": [2.07, 2.34]}, "own_bonds_Å": {"N1–O2": 1.46}, "bader_charge_e": -1.44, "bader_charges_e": {"N1": -0.74, "O2": -0.7}, "work_function_eV": {"the_layer_alone": 3.47, "with_it": 3.67}, "wavenumbers_cm-1": "204 262 350 414 520 726", "to_the_nearest_spectators_Å": ["O2–H(l) 2.18", "N1–H(l) 3.26", "N1–H(l) 4.24"], "structure_Å": "N1 0.00 0.00 1.13; O2 -1.37 -0.01 1.63; Mo(s) -1.45 -1.13 -0.11; Mo(s) 1.30 -1.18 -0.06; Mo(s) 0.39 1.51 -0.12; Mo(s) -2.42 1.43 0.11; H(l) -3.28 0.53 2.53; H(l) 0.04 -2.89 2.65; H(l) 3.53 -1.93 2.49"}, "notes": ["Some of the clean face's values are from a cell of another width."], "run_times": ["a search for a fragment's layers with the learned potential PET-MAD (190 atoms): 2,971 s on 16 vCPUs (AMD EPYC).", "anneals by molecular dynamics, and relaxations with a learned potential, and not DFT (140 atoms): 164 s on one shared H100.", "relaxations with a learned potential, and not DFT, 2 runs (140 to 142 atoms): 1 s each on one shared H100.", "rev-vdW-DF2 relaxation of a slab in our DFT code, 8 runs (140 to 142 atoms): 162 to 425 s each on 16 vCPUs (AMD EPYC, Intel Xeon).", "rev-vdW-DF2 single point on a slab in our DFT code, with a search for lower electronic states, 4 runs (140 to 142 atoms): 57 to 760 s each on 16 vCPUs (AMD EPYC).", "a search for a fragment's poses with the learned potential PET-MAD (102 atoms): 141 s on 16 vCPUs (AMD EPYC).", "a search for a fragment's poses among spectators with the learned potential PET-MAD (142 atoms): 400 s on 16 vCPUs (AMD EPYC).", "r²SCAN+rVV10 single point on a slab in our DFT code, with a search for lower electronic states, 2 runs (140 to 142 atoms): 409 to 674 s each on 16 vCPUs (Intel Xeon).", "optB88-vdW single point on a slab in our DFT code, with a search for lower electronic states, 2 runs (140 to 142 atoms): 139 to 344 s each on 16 vCPUs (AMD EPYC, Intel Xeon).", "RPBE single point on a slab in our DFT code, with a search for lower electronic states, 2 runs (140 to 142 atoms): 93 to 109 s each on 16 vCPUs (AMD EPYC).", "rev-vdW-DF2 force constants of an adsorbate by finite differences in our DFT code (142 atoms): 845 s on 16 vCPUs (Intel Xeon)."]}